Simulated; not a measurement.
{"material": "amorphous Zr₀.₉La₀.₁O₁.₄₂N₀.₃₅ on monolayer WS₂", "family": "amorphous insulators on monolayer channels", "design": {"channel": "WS2", "host": "Zr", "guest": "La", "share": 0.1, "nitrogen": 0.2}, "what": "one periodic stack of partly crystallised Zr₀.₉La₀.₁O₁.₄₂N₀.₃₅ and monolayer WS₂, with two interfaces", "formula": "La4W12Zr36H8N14O61S24", "method": "A stack is periodic, with one perfect trigonal prismatic sheet of 12 formula units between the two faces of a film of the insulator. The film was melted and quenched alone by the learned potential PET-MAD, with every mass set to 25 u, and four hydrogens on each face, which extra anions balance (two H₂O in an oxide). Restraints kept it within 21 Å, the anions apart, and each hydrogen on an anion near its face. That potential, with D3's dispersion, laid the sheet on the film and set the stack's height. Then r²SCAN+rVV10 relaxed its atoms for up to about eight steps at Γ, and r²SCAN at one other k-point lined up the sheet and the film's middle by the potentials at their atoms. The insulator's edges are medians over 6 cells of the glass alone, which PET-MAD quenched and r²SCAN relaxed. They are from PBE0 with 1/ε∞ of exact exchange, in one snapshot of PET-MAD's zero-point and 300 K vibrations. The sheet is cut from the 2H crystal, as r²SCAN+rVV10 relaxes that. Its edges are the free sheet's in HSE06, each moved as spin–orbit coupling moves r²SCAN's. The code is our DFT code, but for the crystal, the spin–orbit shifts and the glass's ε∞, which are VASP's.", "check_against_measurements": {"summary": "This method failed its check, against 20 barriers for holes by photoemission on MoS₂ and WS₂ of one or more layers. A change of insulator was 1.31 eV off (root mean square), where 0.5 was allowed and predicting no change gives 1.28. The values were 1.0 eV off, and the worst, one each of TiO₂ and ZnO, 2.5 eV. Three changes of channel on silica were 0.95 eV off, against 0.57. Six conduction edges by internal photoemission were from 0.4 eV too low to 1.4 eV too high. These figures are from before hydrogen was tethered to the anions in the melt. The channel's gap, which the barrier for electrons subtracts, is unchecked, as are the density, the permittivity and the bonds.", "properties": {}}, "caveats": ["The barriers rest on the dipoles of the film's faces, which the potential and the assumed amount of hydrogen set, and the standard errors leave that out. The potential feels no long-range field, and nothing keeps a film unpolarised. So a stack's barriers are for the film's middle, between faces whose own can differ by 2 eV. An insulator that is grown on a sheet may meet it quite differently, and its screening of the sheet's gap isn't included.", "A stack has a gap if r²SCAN gives it over 0.3 eV at its one k-point. The others are averaged in, and the mean is unsound if they are the majority.", "By our own rule, a cell is partly crystallised if its cations' strongest Bragg peak is over half a perfect crystal's. Glassy ones have 0.15 to 0.4 of it, and some lie between.", "The hybrid's gaps of these glasses can miss those of real films by about 2 eV either way. Silica's is 9.9 eV against a measured 8.9 (Afanas'ev and Stesmans, 2000).", "The quick quench leaves defects in some films, such as molecules of water, or silicon with under four anions."], "against_photoemission": "This very pair wasn't compared. In the check's ZrO₂ on monolayer WS₂, the barrier for holes is 0.57 eV below one group's measured value. Nitrogen moves the valence edge, and this design may miss by another amount.", "this_stack": {"electron_barrier_ev": 1.749, "hole_barrier_ev": 0.293, "r2scan_gap_at_one_k_point_ev": 1.849}, "mean_of_all_stacks": {"electron_barrier_ev": 1.649, "hole_barrier_ev": 0.398, "percent_with_a_gap": 100.0}, "partly_crystallised": true, "strongest_bragg_peak_of_the_cations": 0.57, "closest_pair_across_without_hydrogen": {"atoms": "S–O", "angstrom": 2.93}, "hydrogens_on_no_anion": 0, "quench_ps": 15.3, "structure_from_learned_potential": {"lattice_angstrom": [[10.97, 0.0, 0.0], [-5.485, 9.5, 0.0], [0.0, 0.0, 23.081]], "sites_fractional": [["W", 0.1628, 0.6612, 0.057], ["S", 0.8289, 0.3283, 0.9899], ["S", 0.8303, 0.3287, 0.1255], ["W", 0.3309, 0.9955, 0.0573], ["S", 0.9963, 0.663, 0.9905], ["S", 0.9974, 0.6621, 0.1258], ["W", 0.1633, 0.1624, 0.0567], ["S", 0.8323, 0.8308, 0.9907], ["S", 0.83, 0.8292, 0.1253], ["W", 0.3263, 0.4922, 0.0559], ["S", 0.9957, 0.1612, 0.9893], ["S", 0.9968, 0.1624, 0.1251], ["W", 0.4964, 0.8301, 0.0568], ["S", 0.1612, 0.4947, 0.9882], ["S", 0.1622, 0.4944, 0.1244], ["W", 0.4966, 0.3286, 0.0575], ["S", 0.1636, 0.9947, 0.9893], ["S", 0.1648, 0.9975, 0.1238], ["W", 0.6648, 0.6613, 0.0571], ["S", 0.3301, 0.3276, 0.9888], ["S", 0.3291, 0.3291, 0.1247], ["W", 0.8298, 0.9961, 0.0577], ["S", 0.4969, 0.662, 0.9901], ["S", 0.4933, 0.6594, 0.1218], ["W", 0.6628, 0.162, 0.0577], ["S", 0.3301, 0.8288, 0.9889], ["S", 0.3297, 0.8273, 0.1251], ["W", 0.8298, 0.4954, 0.058], ["S", 0.4969, 0.1621, 0.9896], ["S", 0.4965, 0.1623, 0.1261], ["W", 0.9977, 0.8289, 0.058], ["S", 0.6641, 0.495, 0.9897], ["S", 0.6629, 0.496, 0.1254], ["W", 0.9961, 0.3285, 0.0569], ["S", 0.6636, 0.996, 0.9897], ["S", 0.6626, 0.9949, 0.1252], ["O", 0.6305, 0.7419, 0.766], ["O", 0.107, 0.0473, 0.4039], ["O", 0.8394, 0.4861, 0.3917], ["O", 0.0614, 0.6075, 0.4572], ["N", 0.3074, 0.5469, 0.2602], ["Zr", 0.8964, 0.0504, 0.6635], ["Zr", 0.535, 0.1444, 0.3042], ["O", 0.4247, 0.6181, 0.4457], ["O", 0.6679, 0.9935, 0.6641], ["O", 0.3068, 0.0788, 0.3287], ["O", 0.2707, 0.7007, 0.3414], ["N", 0.8623, 0.3776, 0.7607], ["O", 0.1075, 0.1954, 0.7036], ["Zr", 0.5143, 0.0545, 0.6689], ["N", 0.533, 0.4198, 0.7864], ["Zr", 0.9808, 0.3935, 0.4495], ["O", 0.1116, 0.513, 0.7071], ["Zr", 0.1003, 0.0748, 0.3165], ["Zr", 0.9169, 0.6961, 0.424], ["Zr", 0.8891, 0.4373, 0.6733], ["O", 0.7719, 0.8341, 0.6723], ["N", 0.3947, 0.8264, 0.6392], ["N", 0.8863, 0.9537, 0.3147], ["N", 0.1115, 0.9169, 0.2561], ["N", 0.3977, 0.7433, 0.7505], ["Zr", 0.53, 0.4134, 0.6867], ["O", 0.6919, 0.6969, 0.8736], ["O", 0.2699, 0.9381, 0.7162], ["Zr", 0.3114, 0.0975, 0.4233], ["O", 0.2495, 0.1859, 0.5016], ["O", 0.6839, 0.2484, 0.6415], ["Zr", 0.8491, 0.5177, 0.3031], ["O", 0.5931, 0.0394, 0.5503], ["La", 0.0367, 0.6819, 0.5561], ["O", 0.9313, 0.4393, 0.5823], ["O", 0.2419, 0.1291, 0.7858], ["Zr", 0.076, 0.1785, 0.792], ["O", 0.0927, 0.3199, 0.496], ["Zr", 0.4195, 0.2517, 0.5585], ["O", 0.6705, 0.9672, 0.844], ["O", 0.7773, 0.5653, 0.4916], ["Zr", 0.0586, 0.4763, 0.7987], ["O", 0.72, 0.8002, 0.5027], ["O", 0.1843, 0.4778, 0.4052], ["N", 0.5397, 0.1446, 0.3893], ["O", 0.056, 0.022, 0.6145], ["O", 0.8676, 0.0606, 0.7597], ["O", 0.2607, 0.8855, 0.4133], ["N", 0.5585, 0.0654, 0.7603], ["Zr", 0.613, 0.0823, 0.4575], ["O", 0.3194, 0.2844, 0.6303], ["O", 0.4831, 0.1801, 0.4893], ["Zr", 0.8784, 0.7307, 0.6869], ["O", 0.6419, 0.3556, 0.3023], ["Zr", 0.7563, 0.174, 0.8022], ["N", 0.0693, 0.2365, 0.301], ["Zr", 0.1302, 0.4408, 0.3141], ["O", 0.3348, 0.9712, 0.8354], ["La", 0.1992, 0.4011, 0.6467], ["O", 0.218, 0.4083, 0.7937], ["O", 0.9702, 0.2692, 0.8354], ["O", 0.0387, 0.9245, 0.7194], ["Zr", 0.2189, 0.0826, 0.6722], ["Zr", 0.4582, 0.878, 0.8173], ["Zr", 0.1228, 0.8964, 0.7944], ["O", 0.8802, 0.7215, 0.7861], ["O", 0.6516, 0.2713, 0.8387], ["O", 0.6913, 0.1073, 0.2857], ["Zr", 0.2347, 0.7388, 0.7035], ["Zr", 0.6272, 0.784, 0.4266], ["Zr", 0.7392, 0.7565, 0.3029], ["O", 0.487, 0.8667, 0.4609], ["N", 0.7518, 0.5157, 0.7037], ["O", 0.7443, 0.0159, 0.4154], ["La", 0.9947, 0.0286, 0.5105], ["O", 0.6121, 0.7721, 0.2352], ["Zr", 0.4336, 0.7555, 0.2786], ["Zr", 0.2945, 0.3941, 0.4576], ["O", 0.8062, 0.6462, 0.2584], ["Zr", 0.2806, 0.7003, 0.4361], ["Zr", 0.2168, 0.8554, 0.3237], ["N", 0.7297, 0.6811, 0.3884], ["O", 0.8592, 0.0707, 0.5751], ["N", 0.9306, 0.5225, 0.8618], ["O", 0.4746, 0.4444, 0.5048], ["O", 0.1319, 0.7075, 0.7879], ["O", 0.0285, 0.6722, 0.6621], ["O", 0.3953, 0.9209, 0.2713], ["O", 0.0097, 0.723, 0.3436], ["Zr", 0.4365, 0.5504, 0.7866], ["O", 0.7922, 0.2572, 0.4899], ["O", 0.2732, 0.7007, 0.5271], ["Zr", 0.6688, 0.6169, 0.5497], ["O", 0.5849, 0.4282, 0.599], ["Zr", 0.7557, 0.4935, 0.7956], ["O", 0.5395, 0.6994, 0.5934], ["O", 0.9305, 0.2594, 0.6537], ["Zr", 0.7843, 0.8617, 0.8192], ["O", 0.9943, 0.4825, 0.2731], ["La", 0.6106, 0.4031, 0.4191], ["Zr", 0.4573, 0.1767, 0.795], ["Zr", 0.8413, 0.1123, 0.3335], ["O", 0.5702, 0.7871, 0.3402], ["O", 0.017, 0.8329, 0.4897], ["N", 0.4335, 0.5332, 0.6971], ["O", 0.3604, 0.0743, 0.6096], ["O", 0.4489, 0.2044, 0.7067], ["O", 0.0027, 0.9809, 0.8364], ["Zr", 0.5514, 0.7683, 0.6827], ["Zr", 0.7939, 0.2115, 0.5789], ["O", 0.9233, 0.3013, 0.3748], ["O", 0.3629, 0.3091, 0.3992], ["Zr", 0.4704, 0.8214, 0.5577], ["O", 0.8411, 0.695, 0.598], ["O", 0.41, 0.6798, 0.8587], ["H", 0.3327, 0.4952, 0.2303], ["H", 0.6114, 0.7381, 0.1966], ["H", 0.0171, 0.8394, 0.2409], ["H", 0.1754, 0.9626, 0.2213], ["H", 0.8859, 0.4488, 0.8938], ["H", 0.9843, 0.6166, 0.8826], ["H", 0.4441, 0.6754, 0.897], ["H", 0.7129, 0.6881, 0.9133]]}, "structure_after_r2scan": {"lattice_angstrom": [[10.97, 0.0, 0.0], [-5.485, 9.5, 0.0], [0.0, 0.0, 23.081]], "sites_fractional": [["W", 0.157, 0.6542, 0.0563], ["S", 0.8223, 0.3209, 0.9886], ["S", 0.8232, 0.3209, 0.1248], ["W", 0.3238, 0.9881, 0.0557], ["S", 0.9902, 0.6561, 0.9898], ["S", 0.991, 0.6547, 0.1251], ["W", 0.1563, 0.1551, 0.0551], ["S", 0.8261, 0.8238, 0.9897], ["S", 0.824, 0.8222, 0.1249], ["W", 0.3202, 0.4855, 0.0549], ["S", 0.9884, 0.1544, 0.9878], ["S", 0.9908, 0.1554, 0.1242], ["W", 0.4899, 0.8222, 0.056], ["S", 0.1545, 0.4876, 0.9871], ["S", 0.156, 0.4869, 0.124], ["W", 0.4898, 0.3215, 0.0556], ["S", 0.1564, 0.9871, 0.9876], ["S", 0.1587, 0.9911, 0.1228], ["W", 0.658, 0.6546, 0.0563], ["S", 0.3231, 0.3205, 0.9867], ["S", 0.3224, 0.321, 0.1234], ["W", 0.823, 0.9888, 0.0568], ["S", 0.4908, 0.6544, 0.9889], ["S", 0.4858, 0.651, 0.1215], ["W", 0.6563, 0.1545, 0.0566], ["S", 0.3233, 0.8211, 0.9877], ["S", 0.3233, 0.8212, 0.1242], ["W", 0.8232, 0.4879, 0.057], ["S", 0.4904, 0.1546, 0.9878], ["S", 0.4894, 0.1551, 0.1242], ["W", 0.991, 0.8223, 0.0572], ["S", 0.6582, 0.4883, 0.9882], ["S", 0.6556, 0.4872, 0.1245], ["W", 0.9894, 0.3214, 0.056], ["S", 0.6568, 0.9885, 0.9883], ["S", 0.6558, 0.9879, 0.1247], ["O", 0.6293, 0.7472, 0.766], ["O", 0.1092, 0.0486, 0.4045], ["O", 0.8439, 0.4882, 0.3923], ["O", 0.0636, 0.6092, 0.457], ["N", 0.3148, 0.5501, 0.262], ["Zr", 0.8959, 0.0511, 0.6645], ["Zr", 0.5365, 0.1447, 0.3056], ["O", 0.4281, 0.6212, 0.4455], ["O", 0.6707, 0.9986, 0.6646], ["O", 0.3087, 0.0778, 0.3298], ["O", 0.2753, 0.7035, 0.3419], ["N", 0.8631, 0.3817, 0.7612], ["O", 0.1078, 0.1975, 0.7043], ["Zr", 0.5154, 0.0594, 0.6692], ["N", 0.5321, 0.424, 0.7865], ["Zr", 0.982, 0.3948, 0.449], ["O", 0.1127, 0.5152, 0.7071], ["Zr", 0.1042, 0.0772, 0.3174], ["Zr", 0.9185, 0.6982, 0.425], ["Zr", 0.8877, 0.4379, 0.6736], ["O", 0.772, 0.8354, 0.6726], ["N", 0.3958, 0.8273, 0.6399], ["N", 0.8914, 0.9556, 0.3149], ["N", 0.116, 0.9194, 0.256], ["N", 0.397, 0.7452, 0.7505], ["Zr", 0.5284, 0.4166, 0.6865], ["O", 0.6824, 0.7016, 0.8746], ["O", 0.2706, 0.9413, 0.7161], ["Zr", 0.314, 0.099, 0.4247], ["O", 0.2529, 0.1886, 0.5016], ["O", 0.6854, 0.2531, 0.6419], ["Zr", 0.8524, 0.5189, 0.3036], ["O", 0.5941, 0.042, 0.5515], ["La", 0.0377, 0.6817, 0.5562], ["O", 0.9367, 0.4405, 0.584], ["O", 0.2418, 0.1315, 0.7851], ["Zr", 0.0779, 0.1824, 0.7923], ["O", 0.0963, 0.3224, 0.4957], ["Zr", 0.422, 0.2546, 0.5585], ["O", 0.6709, 0.9718, 0.8444], ["O", 0.7818, 0.5676, 0.4922], ["Zr", 0.0589, 0.4795, 0.7986], ["O", 0.7303, 0.803, 0.5006], ["O", 0.1863, 0.4799, 0.4051], ["N", 0.5411, 0.1475, 0.3907], ["O", 0.0582, 0.0249, 0.615], ["O", 0.8684, 0.062, 0.7607], ["O", 0.2629, 0.8862, 0.4139], ["N", 0.5579, 0.0682, 0.7608], ["Zr", 0.6155, 0.0852, 0.4591], ["O", 0.3225, 0.2895, 0.6309], ["O", 0.4856, 0.1812, 0.4901], ["Zr", 0.8797, 0.733, 0.6868], ["O", 0.6464, 0.355, 0.3016], ["Zr", 0.7562, 0.1775, 0.8029], ["N", 0.069, 0.237, 0.3025], ["Zr", 0.1337, 0.4421, 0.3142], ["O", 0.3338, 0.9739, 0.8358], ["La", 0.195, 0.4017, 0.645], ["O", 0.2188, 0.4115, 0.7952], ["O", 0.9688, 0.2722, 0.8356], ["O", 0.0382, 0.9269, 0.7199], ["Zr", 0.2195, 0.0857, 0.6728], ["Zr", 0.4582, 0.8805, 0.8163], ["Zr", 0.1238, 0.9001, 0.7948], ["O", 0.8774, 0.725, 0.7874], ["O", 0.6522, 0.2757, 0.8385], ["O", 0.6896, 0.1019, 0.2868], ["Zr", 0.2344, 0.7417, 0.7036], ["Zr", 0.6296, 0.7865, 0.4271], ["Zr", 0.7446, 0.7574, 0.3028], ["O", 0.4893, 0.8691, 0.4615], ["N", 0.751, 0.518, 0.7041], ["O", 0.7491, 0.0192, 0.4178], ["La", 0.9961, 0.03, 0.511], ["O", 0.6121, 0.766, 0.2346], ["Zr", 0.4408, 0.7613, 0.2806], ["Zr", 0.2973, 0.3959, 0.4574], ["O", 0.8087, 0.6458, 0.2573], ["Zr", 0.2821, 0.7022, 0.4368], ["Zr", 0.2175, 0.8548, 0.3248], ["N", 0.7297, 0.6786, 0.3874], ["O", 0.8616, 0.0733, 0.5759], ["N", 0.93, 0.527, 0.8619], ["O", 0.4777, 0.4469, 0.5047], ["O", 0.1321, 0.7105, 0.7883], ["O", 0.029, 0.6743, 0.6626], ["O", 0.3956, 0.9211, 0.2712], ["O", 0.0108, 0.7255, 0.344], ["Zr", 0.4363, 0.5535, 0.7873], ["O", 0.7955, 0.2599, 0.4909], ["O", 0.2736, 0.7013, 0.5277], ["Zr", 0.671, 0.6195, 0.5498], ["O", 0.5865, 0.4316, 0.5992], ["Zr", 0.7548, 0.497, 0.7951], ["O", 0.5451, 0.7046, 0.592], ["O", 0.9296, 0.26, 0.6553], ["Zr", 0.7858, 0.8652, 0.818], ["O", 0.9996, 0.4869, 0.2733], ["La", 0.614, 0.4052, 0.4196], ["Zr", 0.4569, 0.1796, 0.795], ["Zr", 0.8412, 0.1108, 0.3353], ["O", 0.583, 0.8, 0.3403], ["O", 0.0223, 0.8356, 0.4901], ["N", 0.434, 0.5381, 0.6965], ["O", 0.3623, 0.0777, 0.6102], ["O", 0.4507, 0.2079, 0.7073], ["O", 0.0035, 0.9841, 0.8374], ["Zr", 0.552, 0.7704, 0.6825], ["Zr", 0.7953, 0.2124, 0.5801], ["O", 0.9237, 0.3029, 0.3742], ["O", 0.3646, 0.3099, 0.3991], ["Zr", 0.4699, 0.8235, 0.5584], ["O", 0.8419, 0.6971, 0.5987], ["O", 0.4155, 0.6841, 0.8592], ["H", 0.3483, 0.4973, 0.2363], ["H", 0.6001, 0.7102, 0.2005], ["H", 0.0243, 0.8434, 0.2381], ["H", 0.1876, 0.9647, 0.2237], ["H", 0.883, 0.4552, 0.8942], ["H", 0.9843, 0.6228, 0.8808], ["H", 0.4717, 0.6885, 0.8923], ["H", 0.7178, 0.6744, 0.9072]]}, "definitions": "The barrier for holes is the channel's valence edge less the insulator's, and that for electrons is the insulator's conduction edge less the channel's. By our own rule, the glass's valence edge passes over one filled level for every 20 anions, which in oxides usually puts it 0.2 to 0.7 eV under the highest, and with nitrogen can put it further. Its conduction edge passes over up to as many empty levels that are spread over fewer than ten atoms.", "run_times": ["r²SCAN and HSE06 on the channel in our DFT code, 2 runs (3 to 12 atoms): 22 to 28 s each on 16 vCPUs (AMD EPYC, Intel Xeon).", "melt, quench and vibrations of the glass with PET-MAD, 6 runs (108 atoms): 1,938 to 2,370 s each on 4 vCPUs (AMD EPYC).", "r²SCAN relaxation of the glass in our DFT code, 6 runs (108 atoms): 148 to 864 s each on 16 vCPUs (AMD EPYC, Intel Xeon).", "levels of the glass in our DFT code, once with HSE06 and twice with dielectric-dependent PBE0, 6 runs (108 atoms): 274 to 532 s each on 16 vCPUs (AMD EPYC, Intel Xeon).", "melt and quench of the film with PET-MAD, 16 runs (123 atoms): 1,666 to 1,966 s each on 4 vCPUs (AMD EPYC).", "relaxation of the sheet on the film with PET-MAD and D3, 16 runs (159 atoms): 408 to 501 s each on 4 vCPUs (AMD EPYC).", "r²SCAN+rVV10 relaxation of the stack in our DFT code, 16 runs (159 atoms): 70 to 209 s each on 16 vCPUs (AMD EPYC, Intel Xeon)."]}